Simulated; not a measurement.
{"formula": "C8H10O5", "space_group": "P2_1", "property": "orbital make-up of the electronic states", "method": {"name": "r²SCAN+rVV10, with Löwdin's projections of the states", "program": "our DFT code", "known_error": "In our tests on 61 crystals, our DFT code and VASP agreed within 0.05 eV on a centre and 1 point on a share nine times in ten, but another choice of orbitals often changes a share by 10 to 60% of itself, and typically moves a centre by 0.1 eV, or by 0.3 for an early metal's d and 0.7 for a metal's p."}, "notes": ["Our DFT code projects the states on free atoms' orbitals, made orthogonal by Löwdin's method, and our own script averages over energy, so counts and shares are approximate.", "A shell's centre is the mean energy of the middle 80% of its filled states, over all its element's atoms, and its marks are the means around their 10% and 90% points. Its count includes its share of the bonds, so a formally empty shell has one too.", "What a shell has below the lowest energy that is counted, as in the 2s bands of N, O and F, is left out, so its count can be short.", "Energies are from the valence-band top, and states are counted down to −12 eV. A shell may have gaps between its marks, so its centre is a mean and needn't be a level. Weight in a distant band can pull a mark far out, and the centre too.", "The shares of the highest filled and the lowest empty state are means over any states that are degenerate with them. Those within 0.3 eV can differ, since a flatter band nearby can outweigh that state.", "The rest of the states lies in shells that aren't named, such as most elements' outer s, or in no orbital, as between the atoms.", "The remaining notes are on the crystal's structure and ground state.", "In a crystal of molecules, the gap in r²SCAN+rVV10 was typically 35 to 45% narrower than by G₀W₀ in our tests."], "structure": {"cell": {"a": 8.519, "b": 4.444, "c": 10.851, "beta": 112.73}, "sites": [["C", "2a", 0.0001, 0, 0.1738], ["C", "2a", 0.0128, 0.5883, 0.6971], ["C", "2a", 0.1573, 0.4268, 0.9393], ["C", "2a", 0.1514, 0.4172, 0.6701], ["C", "2a", 0.3164, 0.416, 0.9165], ["C", "2a", 0.3147, 0.4047, 0.7925], ["C", "2a", 0.4047, 0.5354, 0.3449], ["C", "2a", 0.4759, 0.3312, 0.7775], ["H", "2a", 0.0465, 0.8275, 0.7076], ["H", "2a", 0.1041, 0.0996, 0.1538], ["H", "2a", 0.1062, 0.1867, 0.641], ["H", "2a", 0.1514, 0.8892, 0.4683], ["H", "2a", 0.1639, 0.4726, 0.039], ["H", "2a", 0.1823, 0.3819, 0.503], ["H", "2a", 0.3397, 0.3762, 0.2651], ["H", "2a", 0.3192, 0.7184, 0.3442], ["H", "2a", 0.4357, 0.3961, 1.0021], ["H", "2a", 0.4521, 0.4203, 0.4407], ["O", "2a", 0.0346, 0.1937, 0.8684], ["O", "2a", 0.1484, 0.0648, 0.4125], ["O", "2a", 0.1749, 0.5522, 0.5592], ["O", "2a", 0.3828, 0.9073, 0.1465], ["O", "2a", 0.4467, 0.1515, 0.6715]], "relaxed_in": "r²SCAN+rVV10", "starting_structure": "a measured one from the Crystallography Open Database"}, "values": {"filled_shells": {"C 2p": {"electrons_per_atom": 2.6, "centre_eV": -4.83, "lower_mark_eV": -8.9, "upper_mark_eV": -1.0}, "H 1s": {"electrons_per_atom": 0.6, "centre_eV": -5.26, "lower_mark_eV": -9.6, "upper_mark_eV": -1.6}, "O 2p": {"electrons_per_atom": 4.6, "centre_eV": -3.37, "lower_mark_eV": -7.6, "upper_mark_eV": -0.4}}, "shares_within_0.3_eV_of_the_valence_band_top_percent": {"O 2p": 52, "C 2p": 41, "H 1s": 5, "the rest": 2}, "shares_within_0.3_eV_of_the_conduction_band_bottom_percent": {"C 2p": 72, "O 2p": 21, "H 1s": 3, "the rest": 5}, "shares_of_the_highest_filled_state_percent": {"O 2p": 57, "C 2p": 34, "H 1s": 6, "the rest": 2}, "shares_of_the_lowest_empty_state_percent": {"C 2p": 72, "O 2p": 20, "H 1s": 3, "the rest": 5}}, "ground_state": {"method": "r²SCAN+rVV10", "program": "our DFT code", "energy_above_hull_meV_per_atom": 297, "magnetic_order": "none"}, "notes_on_the_results": {"notes": ["The remaining notes are on the crystal's structure and ground state.", "Its volume ends 6% smaller than in the measured structure from which it began. The calculation leaves out thermal and zero-point expansion."]}, "run_times": {"this_property": ["Our DFT code, r²SCAN+rVV10 single point with density of states (46 atoms, 72 k-points, 546-point k-mesh for the density of states): 95 s on 16 vCPUs (AMD EPYC)."]}}